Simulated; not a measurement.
{"formula": "MgCrVS4", "space_group": "Imma", "property": "magnetic ground state among collinear orders", "method": {"name": "r²SCAN", "program": "dft", "known_error": "On insulators without a U in our tests, it told rightly whether a magnet has a net moment or is an antiferromagnet in 124 of 135, missed measured ordered moments by 0.4 μB on average, and gave an order to 9 of 22 that really have none. Its competing phases and elements may have used any of our builds. Put on one zero, their energies agreed within 0.13 meV per atom in nine of ten, but about one magnetic run in fifty ended in another state."}, "notes": ["The moments are spins alone, and a site's is that within a sphere whose radius is about 0.4 of its atom's shortest bond.", "A label such as S2 counts that element's sites, in the structure's order."], "caution": "Some of these results are doubtful; see the notes after them.", "values": {"magnetic_order": "ferromagnetic", "kind_of_order_is_decided_in_this_method": true, "net_moment_μB_per_formula_unit": 5.0, "magnetisation_T": 0.44, "site_moments_μB": {"Cr": 2.82, "V": 1.76, "S2": -0.05, "S1": -0.06}, "list_of_orders": [{"order": "parallel spins", "energy_meV_per_magnetic_atom": 0}, {"order": "spins opposed in none of the V–V pairs at 3.31 Å, all of the Cr–Cr pairs at 3.56 Å, none of the Cr–V pairs at 3.61 Å, half at 3.63 Å and none of the V–V pairs at 3.79 Å", "energy_meV_per_magnetic_atom": 7.3}, {"order": "spins opposed in none of the V–V pairs at 3.31 Å, none of the Cr–Cr pairs at 3.56 Å, all of the Cr–V pairs at 3.61 Å, none at 3.63 Å and none of the V–V pairs at 3.79 Å", "energy_meV_per_magnetic_atom": 15.1}, {"order": "Cr opposed to V (spins opposed in none of the V–V pairs at 3.31 Å, none of the Cr–Cr pairs at 3.56 Å, all of the Cr–V pairs at 3.61 Å, all at 3.63 Å and none of the V–V pairs at 3.79 Å)", "energy_meV_per_magnetic_atom": 31}, {"order": "spins opposed in all of the V–V pairs at 3.31 Å, none of the Cr–Cr pairs at 3.56 Å, half of the Cr–V pairs at 3.61 Å, none at 3.63 Å and none of the V–V pairs at 3.79 Å", "energy_meV_per_magnetic_atom": 32}]}, "structure": {"cell": {"a": 7.116, "b": 7.211, "c": 10.395}, "sites": [["Mg", "4e", 0, 0.25, 0.6254], ["Cr", "4a", 0, 0, 0], ["V", "4c", 0.25, 0.25, 0.25], ["S", "8h", 0, 0.0186, 0.2335], ["S", "8i", 0.2272, 0.25, 0.0131]], "relaxed_in": "r²SCAN", "starting_structure": "a calculated one from the Alexandria database"}, "ground_state": {"method": "r²SCAN", "program": "dft", "energy_above_hull_meV_per_atom": 31}, "notes_on_the_results": {"notes": ["By their coarse meshes of k-points, the list's energies can be several meV off.", "The crystal's relaxation began in space group Imm2 with 14 atoms in the primitive cell, and ended within 0.03 Å of the higher symmetry of space group Imma.", "This is the lowest state found from 13 collinear starts. The list's distances and energies, per Cr or V atom, are from rougher runs with fewer k-points, on the structure to which parallel spins first relaxed. With the two compared states relaxed and with the full k-points, the best other state lies 9.1 meV per Cr or V atom higher. The list leaves out further states, from +20 up.", "Parallel spins gain 17.8 meV per Cr or V atom by a distortion that changes the crystal's symmetry, to which an opposed order led, and the comparison allows for that.", "A distortion to a lower symmetry strains the crystal by up to 0.5%, which is averaged out in the structure that is given.", "Calculated moments can open a gap as narrow as this crystal's in one that is really a metal, as r²SCAN's do in TaSe₂, though a real gap may also be wider."]}}